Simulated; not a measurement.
{"material": "amorphous TiO₂", "defect": "Mg in place of Ti", "method": "These results are calculated by density functional theory, in the hybrid HSE06 unless a key names another functional. The film is modelled by 6 periodic cells, with no surface, which were chosen from 8 for a low energy and a wide gap. First the learned potential PET-MAD-S 1.6 quenched them from the melt at about 50 K/ps, with springs to keep hot anions from pairing. r²SCAN then aged each by keeping whichever of over 100 local disturbances lowered it, and r²SCAN+rVV10 relaxed it to zero stress. Plain r²SCAN then relaxed its atoms once more. Each site is a random Ti atom of a cell. The film only relaxes about the defect, and isn't melted or annealed with it, so an impurity that was there during growth may be bonded otherwise. Our plane-wave PAW DFT code relaxed each charge at fixed volume and spin, first in r²SCAN (500 eV) from distorted starts and from the neighbouring charges' structures, and then in HSE06 (450 eV) from the best of those, at Γ. Spin–orbit coupling and zero-point motion are left out. Charged cells have Kumagai and Oba's correction, and vertical levels that of Gake et al., both in our own code, with the film's dielectric constants from perturbation theory in r²SCAN, at Γ in one to three of its cells.", "known_error": "In our tests, mostly on vacancies, H and main-group guests in oxides and nitrides, a site's thermodynamic level in HSE06 moved by 0.05 eV in VASP at the same structures (root mean square), by 0.2 in a cell four times as large, and by 0.2 with 60% more starts, which moved a mean of six sites by 0.1. Most hardly moved, and a few by 1 eV or more. Those starts moved HSE06's vertical levels by 0.4 eV, and formation energies in both HSE06 and r²SCAN by 0.2, apart from two sites in Si₃N₄. Where we compared them, HSE06's gaps of such cells lay from about 1.5 eV under measured ones (SiO₂ and AlN) to about 1 over (Nb₂O₅), so whether a level near an edge is in a real film's gap isn't settled.", "check_against_measurements": "In HSE06, eleven vertical levels in amorphous oxides were 0.9 eV from measured absorption, photoemission and detrapping energies (root mean square), which misses our bar of 0.6, though an absorption also has the attraction that these leave out. The error in a change was 1.2 eV, against 2.1 for predicting none. HSE06's thermodynamic levels in two silicate glasses failed against redox potentials in melts: under 80% of pairs were in order, and changes were worse than predicting none. A melt compensates each charge and these cells don't, and the errors follow the defect's charge, by about 1 eV for each unit.", "definitions": "A level is the Fermi level at which two relaxed charges are equal in energy, whatever barrier lies between them. A vertical level keeps the atoms of its first charge, and has no attraction between electron and hole. Each method's edges are its own highest filled and lowest empty levels of the same cell with nothing added. They can be tail states, and they and the film's own traps can lie on the miscoordinated atoms that a fast quench leaves. U is the level at which a charge gains an electron less that at which it loses one. It is given only at sites where every carrier is on or beside the defect, and the spin on the Mg changes in both steps with no bond between anions made or broken, so its mean needn't be the difference of the mean levels. A carrier counts as spread if under about half of it lies in a sphere of 15 atoms' volume. So small a cell can't hold a shallow, hydrogen-like state. A state with no unpaired electron is spin-restricted. Each method has its own state of each charge, which is the lowest that it found, except that one with a spread carrier has to be 0.7 eV lower to count, and one with a carrier trapped elsewhere 0.5 eV. Charges that weren't tried can be lower, as the film itself can trap further carriers. A bond is any contact within 0.45 Å of the covalent radii's sum that no third atom bridges at over 80°. Formation energies have the Fermi level at the method's own valence edge, and exchange atoms with hcp Mg and ω-Ti. They leave out what the glass itself gained, where undoing the defect shows a gain. If the Mg held all the change, its formal valence would be the charge plus 4. An atom's spin or share is that in its Voronoi cell.", "charges_tried": ["0", "−1", "−2"], "site": "1 of 6", "place_angstrom": [9.83, 2.5, 9.2], "bonds_of_the_Ti_that_was_there_in_r2scan": "O at 1.82, O at 1.83, O at 1.89, O at 1.94, O at 2.02 Å", "the_host_cells_atoms_by_number_of_bonds_in_r2scan": {"O": {"2": 14, "3": 55, "4": 3}, "Ti": {"4": 1, "5": 11, "6": 22, "7": 2}}, "structure_before_relaxing_made_from_the_r2scan_host": {"lattice_angstrom": [[10.664, 0.099, 0.021], [0.099, 10.546, 0.112], [0.021, 0.118, 11.075]], "positions_angstrom": {"O1": [8.8, 3.4, 10.56], "O2": [9.72, 7.33, 10.16], "O3": [4.75, 6.49, 8.78], "O4": [3.1, 1.81, 10.62], "O5": [5.94, 9.86, 2.09], "O6": [5.13, 2.06, 8.07], "O7": [6.82, 10.5, 8.27], "O8": [3.29, 4.92, 2.75], "O9": [7.16, 10.32, 5.16], "O10": [10.29, 5.09, 1.02], "O11": [1.79, 2.48, 8.04], "O12": [2.86, 7.14, 7.31], "O13": [4.77, 0.85, 5.67], "O14": [10.26, 10.37, 5.11], "O15": [7.7, 7.9, 4.35], "O16": [4.46, 7.49, 2.28], "O17": [3.17, 9.18, 0.49], "O18": [6.52, 1.99, 11.0], "O19": [8.03, 10.03, 11.21], "O20": [10.56, 7.24, 7.83], "O21": [1.97, 7.42, 9.89], "O22": [2.68, 9.36, 2.98], "O23": [3.44, 0.05, 8.22], "O24": [3.84, 6.53, 4.94], "O25": [1.55, 10.35, 9.68], "O26": [4.18, 1.03, 3.21], "O27": [5.15, 9.0, 4.48], "O28": [8.65, 10.0, 3.05], "O29": [1.54, 6.83, 1.8], "O30": [9.84, 3.79, 7.91], "O31": [1.67, 1.27, 3.7], "O32": [7.6, 3.96, 4.65], "O33": [9.68, 2.14, 3.57], "O34": [9.09, 7.87, 1.73], "O35": [2.23, 4.7, 11.14], "O36": [9.08, 6.11, 3.54], "O37": [8.79, 5.57, 6.03], "O38": [9.51, 9.46, 8.94], "O39": [1.17, 9.17, 7.6], "O40": [0.3, 9.16, 2.86], "O41": [4.83, 3.27, 4.34], "O42": [8.1, 3.45, 1.87], "O43": [4.47, 4.78, 6.66], "O44": [0.3, 9.07, 0.34], "O45": [8.47, 1.62, 6.17], "O46": [6.2, 7.94, 11.08], "O47": [2.41, 3.32, 5.16], "O48": [3.74, 4.14, 9.2], "O49": [6.92, 1.63, 3.42], "O50": [5.19, 10.28, 10.47], "O51": [0.47, 2.68, 10.43], "O52": [5.61, 3.86, 1.54], "O53": [7.49, 5.64, 0.33], "O54": [6.21, 4.44, 9.73], "O55": [10.56, 7.53, 4.98], "O56": [2.18, 8.62, 5.2], "O57": [6.32, 6.72, 5.97], "O58": [9.71, 1.13, 1.04], "O59": [5.24, 8.75, 7.02], "O60": [1.5, 4.92, 8.7], "O61": [6.12, 5.5, 3.34], "O62": [4.41, 6.05, 11.19], "O63": [0.78, 4.79, 3.56], "O64": [0.85, 3.05, 1.94], "O65": [8.29, 8.88, 6.92], "O66": [8.31, 1.38, 9.09], "O67": [10.45, 3.67, 5.52], "O68": [1.2, 5.61, 6.14], "O69": [10.38, 1.09, 7.86], "O70": [7.39, 6.85, 8.74], "O71": [2.15, 0.57, 5.9], "O72": [7.06, 3.81, 7.34], "Ti73": [9.82, 2.92, 1.1], "Ti74": [3.1, 5.91, 9.79], "Ti75": [6.64, 3.42, 3.13], "Ti76": [5.33, 3.8, 8.12], "Ti77": [3.32, 10.65, 10.24], "Ti78": [4.73, 5.55, 1.94], "Ti79": [8.93, 7.76, 8.34], "Ti80": [7.44, 5.97, 4.61], "Ti81": [0.98, 4.05, 7.27], "Ti82": [3.41, 1.68, 4.71], "Ti83": [3.72, 8.1, 3.95], "Ti84": [9.38, 8.11, 3.58], "Ti85": [5.81, 10.7, 3.7], "Ti86": [1.64, 8.59, 1.57], "Ti87": [0.62, 2.85, 3.87], "Ti88": [0.65, 8.61, 9.5], "Ti89": [4.6, 6.89, 6.95], "Ti90": [1.29, 10.05, 4.34], "Ti91": [6.24, 6.41, 10.04], "Ti92": [1.54, 0.41, 7.6], "Ti93": [1.39, 4.95, 1.73], "Ti94": [1.28, 7.54, 6.52], "Ti95": [9.12, 6.42, 0.58], "Ti96": [3.77, 4.58, 4.9], "Ti97": [5.05, 0.29, 7.38], "Ti98": [10.35, 5.62, 4.93], "Ti99": [9.4, 9.91, 1.3], "Ti100": [5.06, 8.83, 0.93], "Ti101": [8.68, 0.77, 4.37], "Ti102": [2.23, 3.2, 9.84], "Ti103": [8.46, 3.6, 6.33], "Ti104": [6.75, 8.65, 5.86], "Ti105": [7.0, 3.58, 0.18], "Ti106": [6.84, 0.49, 10.09], "Ti107": [8.76, 10.77, 7.73], "Mg108": [9.83, 2.5, 9.2]}}, "gap_in_hse06_ev": 4.27, "gap_in_r2scan_ev": 3.01, "levels": [{"charges": "0/−1", "above_valence_edge_in_hse06_ev": 2.13, "below_conduction_edge_in_hse06_ev": 2.14, "above_valence_edge_in_r2scan_ev": 1.16, "notes_on_hse06": ["Here a carrier lies mainly on the film's atoms beyond the defect's first neighbours at charge 0 and −1, in a trap that the film has anyway or that the defect made."]}, {"charges": "−1/−2", "above_valence_edge_in_hse06_ev": 1.34, "below_conduction_edge_in_hse06_ev": 2.92, "above_valence_edge_in_r2scan_ev": 0.68, "notes_on_hse06": ["Here a carrier lies mainly on the film's atoms beyond the defect's first neighbours at charge −1, in a trap that the film has anyway or that the defect made."]}, {"charges": "0/−2", "above_valence_edge_in_hse06_ev": 1.74, "below_conduction_edge_in_hse06_ev": 2.53, "above_valence_edge_in_r2scan_ev": 0.92, "notes_on_hse06": ["Here a carrier lies mainly on the film's atoms beyond the defect's first neighbours at charge 0, in a trap that the film has anyway or that the defect made."]}], "states_in_hse06": [{"charge": "0", "unpaired_electrons": 0, "carriers": "some trapped elsewhere in the film", "lowest_of_the_charges_tried_at_fermi_levels": "below 1.74 eV", "formation_energy_in_r2scan_ev": 4.63, "bonds_of_the_added_Mg": "O at 1.92, O at 1.93, O at 1.94, O at 2.02, O at 2.23 Å", "new_bonds_between_anions": ["O48–O60 at 1.45 Å"], "trapped_pairs": [{"what": "two holes, in a new bond", "mainly_on": [{"atom": "O48", "from_the_added_atom_angstrom": 4.8, "bonds": "O at 1.45, Ti at 2.04, Ti at 2.06, Ti at 2.23 Å"}, {"atom": "O60", "from_the_added_atom_angstrom": 4.0, "bonds": "O at 1.45, Ti at 2.03, Ti at 2.20, Ti at 2.32 Å"}]}], "unpaired_electrons_tried_in_either_method": [0, 2], "starts": {"HSE06": 4, "r²SCAN": 16}, "largest_force_ev_per_angstrom": 0.018, "relaxed_positions_of_atoms_that_moved_over_0.15_angstrom": {"O30": [10.02, 3.82, 7.7], "O47": [2.47, 3.34, 5.35], "O48": [3.52, 4.22, 9.02], "O54": [6.05, 4.45, 9.72], "O60": [2.3, 4.81, 8.53], "O67": [10.52, 3.57, 5.4], "O68": [1.09, 5.54, 6.26], "O69": [10.4, 0.97, 7.67], "Ti74": [3.11, 6.02, 9.94], "Ti76": [5.48, 3.82, 8.02], "Ti81": [0.99, 3.78, 6.91], "Ti87": [0.58, 2.76, 3.69], "Ti102": [2.06, 3.13, 9.93]}}, {"charge": "−1", "unpaired_electrons": 1, "carriers": "some trapped elsewhere in the film", "formation_energy_in_r2scan_ev": 5.79, "correction_included_in_hse06_ev": 0.16, "bonds_of_the_added_Mg": "O at 1.92, O at 1.94, O at 1.94, O at 2.02, O at 2.21 Å", "atoms_with_most_spin": [{"atom": "O48", "spin": 0.53, "from_the_added_atom_angstrom": 4.9, "bonds": "Ti at 1.98, Ti at 2.02, Ti at 2.05 Å"}, {"atom": "O60", "spin": 0.48, "from_the_added_atom_angstrom": 3.6, "bonds": "Ti at 2.03, Ti at 2.06, Ti at 2.07 Å"}], "other_minima": [{"uncorrected_energy_over_this_in_hse06_ev": 0.23, "unpaired_electrons": 1}, {"uncorrected_energy_over_this_in_hse06_ev": 0.68, "unpaired_electrons": 1, "carriers": "on or beside the defect"}], "unpaired_electrons_tried_in_either_method": [1], "starts": {"HSE06": 3, "r²SCAN": 9}, "largest_force_ev_per_angstrom": 0.04, "relaxed_positions_of_atoms_that_moved_over_0.15_angstrom": {"O30": [9.98, 3.82, 7.74], "O47": [2.44, 3.33, 5.33], "O60": [1.8, 4.83, 8.64], "O69": [10.4, 0.97, 7.68], "Ti81": [0.98, 3.86, 7.06]}}, {"charge": "−2", "unpaired_electrons": 0, "lowest_of_the_charges_tried_at_fermi_levels": "above 1.74 eV", "formation_energy_in_r2scan_ev": 6.47, "correction_included_in_hse06_ev": 0.34, "bonds_of_the_added_Mg": "O at 1.92, O at 1.94, O at 1.95, O at 2.00, O at 2.19 Å", "unpaired_electrons_tried_in_either_method": [0, 2], "starts": {"HSE06": 2, "r²SCAN": 9}, "largest_force_ev_per_angstrom": 0.032, "relaxed_positions_of_atoms_that_moved_over_0.15_angstrom": {"O69": [10.39, 0.97, 7.7], "Ti102": [2.08, 3.2, 9.84]}}]}